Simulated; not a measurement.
{"formula": "MoNi12Zn3", "space_group": "P4/mmm", "property": "electric field gradients and quadrupole couplings", "method": {"name": "r²SCAN", "program": "our DFT code", "known_error": "In our tests on 74 crystals, none a known magnet or with a U, 83 quadrupole couplings lay typically 10% from the measured ones, but small ones can be far off, and in four salts with nearly degenerate d orbitals Fe's Mössbauer splittings were mostly 1.6 to 3 times too large."}, "notes": ["The gradients are for atoms at rest. Vzz is the tensor's principal value of largest size. A coupling is the size of eQVzz/h, for the isotope's tabulated quadrupole moment Q (Stone, IAEA, INDC(NDS)-0833, 2021). A site's number counts its element's sites in the structure's order.", "The gradients are those of the magnetic state, whose order, uneven filling of the orbitals or slight distortion can give a site a gradient or an asymmetry that the structure's symmetry forbids. Where it makes a site's atoms differ, the largest is given. An NQR line leaves out the hyperfine field of that order, which would split it.", "The remaining notes are on the crystal's structure and ground state.", "r²SCAN can give a metal moments that are too large, or that the real one lacks, and can choose the wrong order."], "caution": "Some of these results are doubtful; see the notes after them.", "values": {"sites": {"Mo": {"Vzz_1e21_V_per_m2": 2.54, "asymmetry": 0.0, "isotope": "95Mo", "quadrupole_coupling_size_MHz": 1.35, "highest_NQR_line_MHz": 0.406}, "Ni1": {"Vzz_1e21_V_per_m2": -3.75, "asymmetry": 0.0, "isotope": "61Ni", "quadrupole_coupling_size_MHz": 14.7, "highest_NQR_line_MHz": 7.34}, "Ni2": {"Vzz_1e21_V_per_m2": -0.47, "asymmetry": 0.0, "isotope": "61Ni", "quadrupole_coupling_size_MHz": 1.84, "highest_NQR_line_MHz": 0.921}, "Ni3": {"Vzz_1e21_V_per_m2": -0.09, "asymmetry": 0.0, "isotope": "61Ni", "quadrupole_coupling_size_MHz": 0.345, "highest_NQR_line_MHz": 0.173}, "Ni4": {"Vzz_1e21_V_per_m2": -2.52, "asymmetry": 0.2, "isotope": "61Ni", "quadrupole_coupling_size_MHz": 9.86, "highest_NQR_line_MHz": 4.96}, "Ni5": {"Vzz_1e21_V_per_m2": -0.33, "asymmetry": 0.76, "isotope": "61Ni", "quadrupole_coupling_size_MHz": 1.3, "highest_NQR_line_MHz": 0.707}, "Zn1": {"Vzz_1e21_V_per_m2": 0.05, "asymmetry": 0.0, "Vzz_axis": "along c", "isotope": "67Zn", "quadrupole_coupling_size_MHz": 0.145, "highest_NQR_line_MHz": 0.044}, "Zn2": {"Vzz_1e21_V_per_m2": 0.33, "asymmetry": 0.0, "Vzz_axis": "along c", "isotope": "67Zn", "quadrupole_coupling_size_MHz": 0.985, "highest_NQR_line_MHz": 0.296}}}, "structure": {"cell": {"a": 3.552, "c": 14.129}, "sites": [["Mo", "1a", 0, 0, 0], ["Ni", "1c", 0.5, 0.5, 0], ["Ni", "1d", 0.5, 0.5, 0.5], ["Ni", "2h", 0.5, 0.5, 0.251], ["Ni", "4i", 0, 0.5, 0.1253], ["Ni", "4i", 0, 0.5, 0.3757], ["Zn", "1b", 0, 0, 0.5], ["Zn", "2g", 0, 0, 0.253]], "relaxed_in": "r²SCAN", "starting_structure": "a calculated one from the Alexandria database"}, "ground_state": {"method": "r²SCAN", "program": "our DFT code", "energy_above_hull_meV_per_atom": 12, "magnetic_order": "antiferromagnetic", "kind_of_order_is_decided_in_this_method": false}, "notes_on_the_results": {"notes": ["At Zn1, a coarser mesh of k-points changes the gradient by 23%.", "The gradient at Ni1, Ni2, Ni3, Ni4 and Ni5 is less sure than the known error says. In our repeats of gradients over 0.3 × 10²¹ V/m² that passed our other checks, our DFT code's and VASP's sizes differed by over a quarter at 17 of 48 sites of Ni and 12 of 44 of Ir, against 4% of all others.", "At Mo, Ni1, Ni2, Ni3, Ni4 and Ni5, a coarser mesh of k-points may change the gradient by up to a quarter, or by 0.04 × 10²¹ V/m² where it is small.", "The remaining notes are on the crystal's structure and ground state.", "The magnetic order is undecided, since the lowest states are too close to rank with confidence."]}, "run_times": {"this_property": ["Our DFT code, r²SCAN single point with electric field gradients, 2 runs (32 atoms, spin-polarised): 47 s (128 k-points) and 1.9 min (288 k-points) on 16 vCPUs (AMD EPYC)."]}}